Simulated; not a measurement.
{"formula": "Rb3Tb2DyO6", "space_group": "C2/m", "property": "electric field gradients and quadrupole couplings", "method": {"name": "r²SCAN", "program": "our DFT code", "known_error": "In our tests on 74 crystals, 83 quadrupole couplings of various elements lay typically 10% from the measured ones, and within 25% four times in five, though small ones can be far off."}, "notes": ["The gradients are for atoms at rest. Vzz is the tensor's principal value of largest size. A coupling is the size of eQVzz/h, for the isotope's tabulated quadrupole moment Q (Stone, IAEA, INDC(NDS)-0833, 2021). A site's number counts its element's sites in the structure's order.", "Any hyperfine field from the 4f moments of Tb and Dy is left out.", "The remaining notes are on the crystal's structure and ground state.", "Tb and Dy are calculated as trivalent, with their 4f electrons held in the core, so those moments and levels are left out. Their PAW files are pslibrary's, regenerated with an added f projector that was set by agreement with VASP.", "Tb's filled 4f level can really lie above the anions' bands, and narrow the gap greatly.", "The gap in r²SCAN is usually too narrow, unless a real 4f level lies inside it."], "values": {"sites": {"Rb1": {"Vzz_1e21_V_per_m2": -12.5, "asymmetry": 0.0, "Vzz_axis": "at 43° to its shortest bond (to O)", "isotope": "87Rb", "quadrupole_coupling_size_MHz": 40.4, "highest_NQR_line_MHz": 20.2}, "Rb2": {"Vzz_1e21_V_per_m2": -12.5, "asymmetry": 0.0, "Vzz_axis": "at 43° to its shortest bond (to O)", "isotope": "87Rb", "quadrupole_coupling_size_MHz": 40.4, "highest_NQR_line_MHz": 20.2}, "Tb": {"Vzz_1e21_V_per_m2": null}, "Dy": {"Vzz_1e21_V_per_m2": null}, "O1": {"Vzz_1e21_V_per_m2": 0.26, "asymmetry": 0.22, "isotope": "17O", "quadrupole_coupling_size_MHz": 0.16, "highest_NQR_line_MHz": 0.048}, "O2": {"Vzz_1e21_V_per_m2": 0.26, "asymmetry": 0.22, "isotope": "17O", "quadrupole_coupling_size_MHz": 0.161, "highest_NQR_line_MHz": 0.048}}}, "structure": {"cell": {"a": 6.051, "b": 10.481, "c": 6.819, "beta": 107.21}, "sites": [["Rb", "2a", 0, 0, 0], ["Rb", "4g", 0, 0.3335, 0], ["Tb", "4h", 0, 0.1667, 0.5], ["Dy", "2d", 0, 0.5, 0.5], ["O", "4i", 0.2271, 0, 0.6764], ["O", "8j", 0.2247, 0.3341, 0.6764]], "relaxed_in": "r²SCAN", "starting_structure": "a calculated one from the Alexandria database"}, "ground_state": {"method": "r²SCAN", "program": "our DFT code", "energy_above_hull_meV_per_atom": 0, "magnetic_order_without_4f_moments": "none"}, "notes_on_the_results": {"notes": ["In 10²¹ V/m², Vzz comes out as +18.6 (asymmetry 0.00) at Tb and +18.1 (asymmetry 0.00) at Dy. That isn't given as a value, since the 4f electrons are frozen as a round shell, which leaves out their own gradient."]}, "run_times": {"this_property": ["Our DFT code, r²SCAN single point with electric field gradients (12 atoms, 180 k-points): 17 s on 4 vCPUs (Intel Xeon)."]}}